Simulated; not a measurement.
{"formula": "Ti2PdZn5", "space_group": "I4/mmm", "property": "magnetic ground state among collinear orders", "method": {"name": "r²SCAN", "program": "dft", "known_error": "On metals with no moment on V to Ni or in an f shell in our tests, it told rightly whether a magnet has a net moment or is an antiferromagnet in 4 of 7, gave moments to 7 of 18 that have no magnetic order, and made weak magnets' moments several times too large. Its competing phases and elements may have used any of our builds. Put on one zero, their energies agreed within 0.13 meV per atom in nine of ten, but about one magnetic run in fifty ended in another state."}, "notes": ["The moments are spins alone, and a site's is that within a sphere whose radius is about 0.4 of its atom's shortest bond.", "r²SCAN can give a metal moments that are too large, or that the real one lacks, and can choose the wrong order."], "caution": "Some of these results are doubtful; see the notes after them.", "values": {"magnetic_order": "antiferromagnetic", "kind_of_order_is_decided_in_this_method": true, "net_moment_μB_per_formula_unit": 0.0, "site_moments_μB": {"Ti": [0.74, -0.74]}, "list_of_orders": [{"order": "the ground state's order (spins opposed in none of the Ti–Ti pairs at 2.77 Å and all at 7.48 Å)", "energy_meV_per_magnetic_atom": -3.9}, {"order": "parallel spins", "energy_meV_per_magnetic_atom": 0}, {"order": "spins opposed in 1/4 of the Ti–Ti pairs at 2.77 Å and all at 7.48 Å", "energy_meV_per_magnetic_atom": 6.9}, {"order": "spins opposed in 1/4 of the Ti–Ti pairs at 2.77 Å and none at 7.48 Å", "energy_meV_per_magnetic_atom": 7.8}]}, "structure": {"cell": {"a": 3.901, "c": 15.353}, "sites": [["Ti", "4e", 0, 0, 0.2444], ["Pd", "2a", 0, 0, 0], ["Zn", "2b", 0, 0, 0.5], ["Zn", "8g", 0, 0.5, 0.12]], "relaxed_in": "r²SCAN", "starting_structure": "a calculated one from the Alexandria database"}, "ground_state": {"method": "r²SCAN", "program": "dft", "energy_above_hull_meV_per_atom": 45}, "notes_on_the_results": {"notes": ["By their coarse meshes of k-points, the list's energies can be several meV off.", "Spins are parallel out to 6.17 Å, and opposed in all of the Ti–Ti pairs at 7.50 Å and in none at 7.80 Å. The spins form alternating (001) layers, 7.7 Å apart.", "This is the lowest state found from 12 collinear starts. The list's distances and energies, per Ti, are from rougher runs with fewer k-points, on the structure relaxed from parallel spins. With the two compared states relaxed and with the full k-points, this state lies 4.3 meV per Ti below parallel spins. The list leaves out further states, from +31 up."]}}